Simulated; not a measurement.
{"formula": "Mo2FeB2", "space_group": "Immm", "property": "magnetic ground state among collinear orders", "method": {"name": "r²SCAN", "program": "dft", "known_error": "On metals of V to Ni other than oxides and halides in our tests, it told rightly whether a magnet has a net moment or is an antiferromagnet in 82 of 96, made strong magnets' net moments 14% too large on average, and gave moments to 13 of 22 that have no magnetic order. Its competing phases and elements may have used any of our builds. Put on one zero, their energies agreed within 0.13 meV per atom in nine of ten, but about one magnetic run in fifty ended in another state."}, "notes": ["The moments are spins alone, and a site's is that within a sphere whose radius is about 0.4 of its atom's shortest bond.", "r²SCAN puts the magnetic metals Cr, Fe and Co too low in energy beside many of their compounds, so one that has been made can seem unstable, most of all where that element is among its competing phases.", "Plain r²SCAN's moments in the antiferromagnetic metals that we tested were about right where the measured ones are large, but 1 to 2 μB too high where those are about 2 μB or less. Plain r²SCAN also gives moments, small or large, to many metals that have no magnetic order."], "caution": "Some of these results are doubtful; see the notes after them.", "values": {"magnetic_order": "antiferromagnetic", "kind_of_order_is_decided_in_this_method": true, "net_moment_μB_per_formula_unit": 0.0, "site_moments_μB": {"Mo": [0.06, -0.06], "Fe": [1.82, -1.82]}, "list_of_orders": [{"order": "the ground state's order (spins opposed in none of the Fe–Fe pairs at 3.12 Å, half at 4.54 Å and all at 7.16 Å)", "energy_meV_per_magnetic_atom": -5.6}, {"order": "spins opposed in none of the Fe–Fe pairs at 3.12 Å, half at 4.54 Å and none at 7.16 Å", "energy_meV_per_magnetic_atom": -1.6}, {"order": "parallel spins", "energy_meV_per_magnetic_atom": 0}, {"order": "spins opposed in half of the Fe–Fe pairs at 3.12 Å, half at 4.54 Å and half at 7.16 Å", "energy_meV_per_magnetic_atom": 8.4}, {"order": "spins opposed in all of the Fe–Fe pairs at 3.12 Å, half at 4.54 Å and none at 7.16 Å", "energy_meV_per_magnetic_atom": 41}]}, "structure": {"cell": {"a": 3.122, "b": 4.645, "c": 7.141}, "sites": [["Mo", "4i", 0, 0, 0.2968], ["Fe", "2b", 0, 0.5, 0.5], ["B", "4g", 0, 0.3042, 0]], "relaxed_in": "r²SCAN", "starting_structure": "a calculated one from the Open Quantum Materials Database"}, "ground_state": {"method": "r²SCAN", "program": "dft", "energy_above_hull_meV_per_atom": 41}, "notes_on_the_results": {"notes": ["By their coarse meshes of k-points, the list's energies can be several meV off.", "The crystal lies 41 meV per atom above another structure of this formula, one from the Materials Project in space group P4/mbm.", "Spins are parallel out to 3.12 Å, and opposed in half of the Fe–Fe pairs at 4.54 Å and in all at 4.65 Å. The spins form alternating (011) layers, 3.9 Å apart.", "This is the lowest state found from 15 collinear starts. The list's distances and energies, per Fe, are from rougher runs with fewer k-points, on the structure relaxed from parallel spins. With the two compared states relaxed and with the full k-points, this state lies 10.5 meV per Fe below parallel spins. The list leaves out further states, from +13.9 up.", "By our own fit to the orders' energies, the couplings compete. So a non-collinear order, which this search leaves out, may be lower.", "In its magnetic order, a distortion strains the crystal by up to 0.2% and shifts atoms by up to 0.01 Å, which is averaged out in the structure that is given."]}}